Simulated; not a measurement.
{"formula": "Ca2PbO4", "space_group": "Pbam", "property": "infrared spectrum", "method": {"name": "r²SCAN, from the harmonic vibrations at Γ and the Born charges", "program": "dft", "known_error": "In our tests of r²SCAN on 200 measured infrared and Raman lines of 41 crystals, half of the frequencies were within 1.6% and nine in ten within 7%, soft ones worst, but no intensity was compared with a measurement."}, "notes": ["By symmetry, the optical modes are 6Ag + 6B1g + 3B2g + 3B3g, seen in Raman spectra alone; 3B1u + 7B2u + 7B3u, seen in infrared spectra alone; and 4Au, seen in neither.", "Only a few kinds of bond are examined in naming a mode's motion, so it may also stretch others.", "The lines are at their harmonic, transverse frequencies. Stability away from Γ wasn't calculated. Intensities are areas, averaged over directions and for a mole of the formula as it's written. A relative one has the largest as 100, and is null where symmetry forbids the line. Brackets give the direction of the field that is absorbed. Only the main shares of the kinetic energy are given.", "The values leave out spin–orbit coupling.", "The remaining notes are on the crystal's structure and ground state.", "The gap in r²SCAN is typically 20 to 30% too narrow, by our tests."], "values": {"infrared_active_lines": 17, "strongest_line_cm-1": 311, "its_intensity_km_per_mol": 1639, "total_intensity_km_per_mol": 4604, "highest_polar_longitudinal_frequency_cm-1": 580, "lines": [{"frequency_cm-1": 77, "symmetry": "Au", "relative_intensity": null, "raman_active": false, "kinetic_energy": "Pb 94%"}, {"frequency_cm-1": 84, "symmetry": "B2u (∥ b)", "relative_intensity": 1, "raman_active": false, "kinetic_energy": "Pb 80%, O 15%"}, {"frequency_cm-1": 110, "symmetry": "B3u (∥ a)", "relative_intensity": 0, "raman_active": false, "kinetic_energy": "Pb 87%"}, {"frequency_cm-1": 127, "symmetry": "B2g", "relative_intensity": null, "raman_active": true, "kinetic_energy": "Ca 81%, O 19%"}, {"frequency_cm-1": 132, "symmetry": "B1u (∥ c)", "relative_intensity": 2, "raman_active": false, "kinetic_energy": "Ca 51%, Pb 36%"}, {"frequency_cm-1": 145, "symmetry": "Ag", "relative_intensity": null, "raman_active": true, "kinetic_energy": "Ca 67%, O 33%"}, {"frequency_cm-1": 146, "symmetry": "B3u (∥ a)", "relative_intensity": 1, "raman_active": false, "kinetic_energy": "Ca 76%, O 16%"}, {"frequency_cm-1": 174, "symmetry": "B3g", "relative_intensity": null, "raman_active": true, "kinetic_energy": "Ca 100%"}, {"frequency_cm-1": 176, "symmetry": "Au", "relative_intensity": null, "raman_active": false, "kinetic_energy": "Ca 99%"}, {"frequency_cm-1": 197, "symmetry": "Ag", "relative_intensity": null, "raman_active": true, "kinetic_energy": "Ca 66%, O 34%"}, {"frequency_cm-1": 198, "symmetry": "B2u (∥ b)", "relative_intensity": 16, "raman_active": false, "kinetic_energy": "Ca 69%, Pb 21%"}, {"frequency_cm-1": 216, "symmetry": "B1g", "relative_intensity": null, "raman_active": true, "kinetic_energy": "Ca 72%, O 28%"}, {"frequency_cm-1": 219, "symmetry": "B3u (∥ a)", "relative_intensity": 4, "raman_active": false, "kinetic_energy": "Ca 70%, Pb 22%"}, {"frequency_cm-1": 252, "symmetry": "B1g", "relative_intensity": null, "raman_active": true, "kinetic_energy": "O 81%, Ca 19%"}, {"frequency_cm-1": 253, "symmetry": "Ag", "relative_intensity": null, "raman_active": true, "kinetic_energy": "Ca 53%, O 47%"}, {"frequency_cm-1": 255, "symmetry": "B2u (∥ b)", "relative_intensity": 23, "raman_active": false, "kinetic_energy": "O 67%, Pb 19%"}, {"frequency_cm-1": 286, "symmetry": "B3g", "relative_intensity": null, "raman_active": true, "kinetic_energy": "O 100%", "motion": "stretches Pb–O"}, {"frequency_cm-1": 295, "symmetry": "B2g", "relative_intensity": null, "raman_active": true, "kinetic_energy": "O 100%", "motion": "stretches Pb–O"}, {"frequency_cm-1": 305, "symmetry": "Au", "relative_intensity": null, "raman_active": false, "kinetic_energy": "O 96%", "motion": "stretches Pb–O"}, {"frequency_cm-1": 311, "symmetry": "B1u (∥ c)", "relative_intensity": 100, "raman_active": false, "kinetic_energy": "O 76%, Ca 20%", "motion": "stretches Pb–O"}, {"frequency_cm-1": 315, "symmetry": "B3u (∥ a)", "relative_intensity": 13, "raman_active": false, "kinetic_energy": "O 85%"}, {"frequency_cm-1": 317, "symmetry": "B1g", "relative_intensity": null, "raman_active": true, "kinetic_energy": "Ca 98%"}, {"frequency_cm-1": 323, "symmetry": "B3u (∥ a)", "relative_intensity": 48, "raman_active": false, "kinetic_energy": "O 83%"}, {"frequency_cm-1": 336, "symmetry": "B3g", "relative_intensity": null, "raman_active": true, "kinetic_energy": "O 100%"}, {"frequency_cm-1": 340, "symmetry": "B2u (∥ b)", "relative_intensity": 0, "raman_active": false, "kinetic_energy": "Ca 83%"}, {"frequency_cm-1": 346, "symmetry": "Ag", "relative_intensity": null, "raman_active": true, "kinetic_energy": "O 86%"}, {"frequency_cm-1": 349, "symmetry": "B2g", "relative_intensity": null, "raman_active": true, "kinetic_energy": "O 81%, Ca 19%"}, {"frequency_cm-1": 358, "symmetry": "Au", "relative_intensity": null, "raman_active": false, "kinetic_energy": "O 98%", "motion": "stretches Pb–O"}, {"frequency_cm-1": 372, "symmetry": "B1u (∥ c)", "relative_intensity": 0, "raman_active": false, "kinetic_energy": "O 92%"}, {"frequency_cm-1": 381, "symmetry": "B2u (∥ b)", "relative_intensity": 30, "raman_active": false, "kinetic_energy": "O 89%", "motion": "stretches Pb–O"}, {"frequency_cm-1": 420, "symmetry": "Ag", "relative_intensity": null, "raman_active": true, "kinetic_energy": "O 99%", "motion": "stretches Pb–O"}, {"frequency_cm-1": 429, "symmetry": "B3u (∥ a)", "relative_intensity": 26, "raman_active": false, "kinetic_energy": "O 91%", "motion": "stretches Pb–O"}, {"frequency_cm-1": 441, "symmetry": "B2u (∥ b)", "relative_intensity": 0, "raman_active": false, "kinetic_energy": "O 98%"}, {"frequency_cm-1": 441, "symmetry": "B1g", "relative_intensity": null, "raman_active": true, "kinetic_energy": "O 98%"}, {"frequency_cm-1": 503, "symmetry": "B1g", "relative_intensity": null, "raman_active": true, "kinetic_energy": "O 98%", "motion": "stretches Pb–O"}, {"frequency_cm-1": 512, "symmetry": "B2u (∥ b)", "relative_intensity": 15, "raman_active": false, "kinetic_energy": "O 94%", "motion": "stretches Pb–O"}, {"frequency_cm-1": 541, "symmetry": "Ag", "relative_intensity": null, "raman_active": true, "kinetic_energy": "O 100%", "motion": "stretches Pb–O"}, {"frequency_cm-1": 547, "symmetry": "B3u (∥ a)", "relative_intensity": 0, "raman_active": false, "kinetic_energy": "O 90%", "motion": "stretches Pb–O"}, {"frequency_cm-1": 560, "symmetry": "B1g", "relative_intensity": null, "raman_active": true, "kinetic_energy": "O 93%", "motion": "stretches Pb–O"}]}, "structure": {"cell": {"a": 5.833, "b": 9.781, "c": 3.387}, "sites": [["Ca", "4g", 0.0723, 0.3184, 0], ["Pb", "2b", 0, 0, 0.5], ["O", "4g", 0.2397, 0.0479, 0], ["O", "4h", 0.1399, 0.7995, 0.5]], "relaxed_in": "r²SCAN", "starting_structure": "a measured one from the Crystallography Open Database"}, "ground_state": {"method": "r²SCAN", "program": "dft", "energy_above_hull_meV_per_atom": 0, "magnetic_order": "none"}, "notes_on_the_results": {"notes": ["The Born charges, as means over directions and each element's atoms, are 2.41 for Ca, 3.88 for Pb and −2.18 for O. A line's dipole needn't follow from the mean Born charges, since their principal values run from 3.04 to 4.96 for Pb."]}, "run_times": {"this_property": ["r²SCAN DFPT Γ-point phonons, permittivity and Born charges with their ground state (14 atoms, 72 k-points, further k-points of its own for the field's response): 36 s on 16 vCPUs (AMD EPYC)."]}}